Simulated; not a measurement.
{"series": "Fluorite oxides with 2 Sc on cation sites and 1 anion vacancy, in a cell of 32 formula units, as a (001) film at +1% strain", "what_changes": "the host", "about": "These values are gathered from the members' own records, and the series may have further members that aren't given here. A pair of members is compared in the methods that have both. The methods disagree on it if two put it in opposite orders, each by more than any stated margin, and it's otherwise too close to tell if one is within that margin. Signs are counted likewise. A percentage is null where the mean size is within the margin. Agreement between methods doesn't show that they're right.", "quantities": [{"quantity": "the monoclinic (P2₁/c) phase's energy over that of the polar phase in the film's named orientation, in meV per formula unit", "methods_and_checks": ["DFT, from structures that the learned potential PET-MAD proposed. Each semilocal functional has its own relaxations, and any other method is a single point on those of r²SCAN+rVV10. A film is a bulk cell, strained from its own composition's stress-free polar phase. This phase takes its lowest orientation on that plane in r²SCAN+rVV10, while the polar one that it's set against isn't turned. The other methods mostly keep that orientation, which needn't be their lowest. The nearest checks against measurements follow, for r²SCAN+rVV10. The tetragonal phase's energy over the monoclinic's at 0 K, against the heats of that change in hot HfO2 and ZrO2: 28% too high on 2 values (mark 30%); the change is 98% off. This missed our marks. Whether the dopants with which one lab found a high remanent polarisation (Y, La, Sr, Ba, Nd, Sm and Er) favour polar over monoclinic HfO2, at 6.25%, more than those with a low one (Al, Ga, In, Mg, Co and Ni): 42 of 42 pairs go the right way. This met our marks. The order within either group wasn't tested. Which way HfO2's phases move with more Y, Sr, Ba, Mg or Ce, against experiment: 5 of 6 go the right way. This met our marks. The wrong one is Mg's."], "members": [{"member": "Hf0.5Zr0.5O2", "r²SCAN+rVV10": -37.2, "r²SCAN": -49.6, "PBEsol": -53.1, "LDA": -43.5, "HSE06": -58.4}, {"member": "HfO2", "r²SCAN+rVV10": -43.2, "r²SCAN": -56.1, "PBEsol": -57.9, "LDA": -49.2, "HSE06": -61.7}, {"member": "ZrO2", "r²SCAN+rVV10": -34.1, "r²SCAN": -46.1, "PBEsol": -51.0, "LDA": -40.7, "HSE06": -57.0}], "agreement": {"margin": 2.0, "all methods": {"on_each_member's_sign": {"agree": 3, "disagree": 0}, "on_each_pair's_order": {"agree": 2, "disagree": 0, "too_close_to_tell": 1}}, "r²SCAN against r²SCAN+rVV10": {"on_each_member's_sign": {"agree": 3, "disagree": 0}, "on_each_pair's_order": {"agree": 3, "disagree": 0}, "mean_difference": -12.4, "mean_absolute_difference_as_percent_of_the_mean_size": 32.6, "mean_absolute_difference_in_changes_between_members_as_percent_of_their_mean_size": 9.9}, "PBEsol against r²SCAN+rVV10": {"on_each_member's_sign": {"agree": 3, "disagree": 0}, "on_each_pair's_order": {"agree": 3, "disagree": 0}, "mean_difference": -15.8, "mean_absolute_difference_as_percent_of_the_mean_size": 41.5, "mean_absolute_difference_in_changes_between_members_as_percent_of_their_mean_size": 24.2}, "LDA against r²SCAN+rVV10": {"on_each_member's_sign": {"agree": 3, "disagree": 0}, "on_each_pair's_order": {"agree": 3, "disagree": 0}, "mean_difference": -6.3, "mean_absolute_difference_as_percent_of_the_mean_size": 16.5, "mean_absolute_difference_in_changes_between_members_as_percent_of_their_mean_size": 6.6}, "HSE06 against r²SCAN+rVV10": {"on_each_member's_sign": {"agree": 3, "disagree": 0}, "on_each_pair's_order": {"agree": 2, "disagree": 0, "too_close_to_tell": 1}, "mean_difference": -20.9, "mean_absolute_difference_as_percent_of_the_mean_size": 54.7, "mean_absolute_difference_in_changes_between_members_as_percent_of_their_mean_size": 48.4}}}, {"quantity": "the best-oriented polar phase's energy over that of the polar phase in the film's named orientation, in meV per formula unit", "methods_and_checks": ["DFT, from structures that the learned potential PET-MAD proposed. Each semilocal functional has its own relaxations, and any other method is a single point on those of r²SCAN+rVV10. A film is a bulk cell, strained from its own composition's stress-free polar phase. This phase takes its lowest orientation on that plane in r²SCAN+rVV10, while the polar one that it's set against isn't turned. The other methods mostly keep that orientation, which needn't be their lowest. The nearest checks against measurements follow, for r²SCAN+rVV10. The tetragonal phase's energy over the monoclinic's at 0 K, against the heats of that change in hot HfO2 and ZrO2: 28% too high on 2 values (mark 30%); the change is 98% off. This missed our marks. Whether the dopants with which one lab found a high remanent polarisation (Y, La, Sr, Ba, Nd, Sm and Er) favour polar over monoclinic HfO2, at 6.25%, more than those with a low one (Al, Ga, In, Mg, Co and Ni): 42 of 42 pairs go the right way. This met our marks. The order within either group wasn't tested. Which way HfO2's phases move with more Y, Sr, Ba, Mg or Ce, against experiment: 5 of 6 go the right way. This met our marks. The wrong one is Mg's."], "members": [{"member": "Hf0.5Zr0.5O2", "r²SCAN+rVV10": -5.6, "r²SCAN": -5.5, "PBEsol": -5.2, "LDA": -5.1, "HSE06": -4.6}, {"member": "HfO2", "r²SCAN+rVV10": -6.0, "r²SCAN": -5.8, "PBEsol": -5.4, "LDA": -5.4, "HSE06": -3.1}, {"member": "ZrO2", "r²SCAN+rVV10": -5.3, "r²SCAN": -5.3, "PBEsol": -5.0, "LDA": -4.8, "HSE06": -5.8}], "agreement": {"margin": 2.0, "all methods": {"on_each_member's_sign": {"agree": 3, "disagree": 0}, "on_each_pair's_order": {"agree": 0, "disagree": 0, "too_close_to_tell": 3}}, "r²SCAN against r²SCAN+rVV10": {"on_each_member's_sign": {"agree": 3, "disagree": 0}, "on_each_pair's_order": {"agree": 0, "disagree": 0, "too_close_to_tell": 3}, "mean_difference": 0.1, "mean_absolute_difference_as_percent_of_the_mean_size": 1.8, "mean_absolute_difference_in_changes_between_members_as_percent_of_their_mean_size": null}, "PBEsol against r²SCAN+rVV10": {"on_each_member's_sign": {"agree": 3, "disagree": 0}, "on_each_pair's_order": {"agree": 0, "disagree": 0, "too_close_to_tell": 3}, "mean_difference": 0.433, "mean_absolute_difference_as_percent_of_the_mean_size": 7.7, "mean_absolute_difference_in_changes_between_members_as_percent_of_their_mean_size": null}, "LDA against r²SCAN+rVV10": {"on_each_member's_sign": {"agree": 3, "disagree": 0}, "on_each_pair's_order": {"agree": 0, "disagree": 0, "too_close_to_tell": 3}, "mean_difference": 0.533, "mean_absolute_difference_as_percent_of_the_mean_size": 9.5, "mean_absolute_difference_in_changes_between_members_as_percent_of_their_mean_size": null}, "HSE06 against r²SCAN+rVV10": {"on_each_member's_sign": {"agree": 3, "disagree": 0}, "on_each_pair's_order": {"agree": 0, "disagree": 0, "too_close_to_tell": 3}, "mean_difference": 1.13, "mean_absolute_difference_as_percent_of_the_mean_size": 26.0, "mean_absolute_difference_in_changes_between_members_as_percent_of_their_mean_size": null}}}, {"quantity": "the polar phase's gap, in eV", "methods_and_checks": ["DFT, from structures that the learned potential PET-MAD proposed. Each semilocal functional has its own relaxations, and any other method is a single point on those of r²SCAN+rVV10. A film is a bulk cell, strained from its own composition's stress-free polar phase. The gap counts a defect's level. The nearest checks against measurements follow. The HSE06 gap, against a film of Hf0.5Zr0.5O2: 6% too high on 1 value (mark 10%). This met our marks."], "members": [{"member": "Hf0.5Zr0.5O2", "r²SCAN+rVV10": 3.86, "r²SCAN": 3.94, "PBEsol": 3.48, "LDA": 3.44, "HSE06": 5.01}, {"member": "HfO2", "r²SCAN+rVV10": 3.9, "r²SCAN": 3.99, "PBEsol": 3.53, "LDA": 3.47, "HSE06": 5.06}, {"member": "ZrO2", "r²SCAN+rVV10": 3.78, "r²SCAN": 3.86, "PBEsol": 3.41, "LDA": 3.36, "HSE06": 4.92}], "agreement": {"margin": 0.03, "all methods": {"on_each_member's_sign": {"agree": 3, "disagree": 0}, "on_each_pair's_order": {"agree": 2, "disagree": 0, "too_close_to_tell": 1}}, "r²SCAN against r²SCAN+rVV10": {"on_each_member's_sign": {"agree": 3, "disagree": 0}, "on_each_pair's_order": {"agree": 3, "disagree": 0}, "mean_difference": 0.0833, "mean_absolute_difference_as_percent_of_the_mean_size": 2.2, "mean_absolute_difference_in_changes_between_members_as_percent_of_their_mean_size": 8.3}, "PBEsol against r²SCAN+rVV10": {"on_each_member's_sign": {"agree": 3, "disagree": 0}, "on_each_pair's_order": {"agree": 3, "disagree": 0}, "mean_difference": -0.373, "mean_absolute_difference_as_percent_of_the_mean_size": 9.7, "mean_absolute_difference_in_changes_between_members_as_percent_of_their_mean_size": 8.3}, "LDA against r²SCAN+rVV10": {"on_each_member's_sign": {"agree": 3, "disagree": 0}, "on_each_pair's_order": {"agree": 2, "disagree": 0, "too_close_to_tell": 1}, "mean_difference": -0.423, "mean_absolute_difference_as_percent_of_the_mean_size": 11.0, "mean_absolute_difference_in_changes_between_members_as_percent_of_their_mean_size": 8.3}, "HSE06 against r²SCAN+rVV10": {"on_each_member's_sign": {"agree": 3, "disagree": 0}, "on_each_pair's_order": {"agree": 3, "disagree": 0}, "mean_difference": 1.15, "mean_absolute_difference_as_percent_of_the_mean_size": 29.9, "mean_absolute_difference_in_changes_between_members_as_percent_of_their_mean_size": 16.7}}}, {"quantity": "the barrier to uniform reversal by the tetragonal structure, in meV per formula unit", "methods_and_checks": ["DFT, from structures that the learned potential PET-MAD proposed. Each semilocal functional has its own relaxations, and any other method is a single point on those of r²SCAN+rVV10. A film is a bulk cell, strained from its own composition's stress-free polar phase. A barrier is its top over the starting state, so it leaves out the larger climb from any lower structure on the way. Barriers have no measured values. The nearest checks against measurements follow, for r²SCAN+rVV10. The steepest slope of a uniform reversal's energy against its polarisation, on the route where it's least, against the coercive fields along c of (111) HfO2 films with Ce, Y or Zr: 7.7 times as large on 5 values (mark 50%). This missed our marks. Films switch by nuclei and moving walls."], "members": [{"member": "Hf0.5Zr0.5O2", "note": "Its own record lists a doubt. In r²SCAN the band by the tetragonal structure settled on another way than in r²SCAN+rVV10, so its top (49.0 meV per formula unit) isn't counted as this route's barrier. In PBEsol the band by the tetragonal structure settled on another way than in r²SCAN+rVV10, so its top (48.2 meV per formula unit) isn't counted as this route's barrier.", "r²SCAN+rVV10": 49.7, "LDA": 48.3, "HSE06": 48.6}, {"member": "HfO2", "note": "Its own record lists a doubt. In r²SCAN the band by the tetragonal structure settled on another way than in r²SCAN+rVV10, so its top (63.1 meV per formula unit) isn't counted as this route's barrier.", "r²SCAN+rVV10": 67.3, "PBEsol": 63.5, "LDA": 66.3, "HSE06": 62.1}, {"member": "ZrO2", "r²SCAN+rVV10": 32.4, "r²SCAN": 32.6, "PBEsol": 33.9, "LDA": 31.4, "HSE06": 33.2}], "agreement": {"margin": 2.0, "all methods": {"on_each_member's_sign": {"agree": 3, "disagree": 0}, "on_each_pair's_order": {"agree": 3, "disagree": 0}}, "LDA against r²SCAN+rVV10": {"on_each_member's_sign": {"agree": 3, "disagree": 0}, "on_each_pair's_order": {"agree": 3, "disagree": 0}, "mean_difference": -1.13, "mean_absolute_difference_as_percent_of_the_mean_size": 2.3, "mean_absolute_difference_in_changes_between_members_as_percent_of_their_mean_size": 1.1}, "HSE06 against r²SCAN+rVV10": {"on_each_member's_sign": {"agree": 3, "disagree": 0}, "on_each_pair's_order": {"agree": 3, "disagree": 0}, "mean_difference": -1.83, "mean_absolute_difference_as_percent_of_the_mean_size": 4.8, "mean_absolute_difference_in_changes_between_members_as_percent_of_their_mean_size": 17.2}, "PBEsol against r²SCAN+rVV10": {"on_each_member's_sign": {"agree": 2, "disagree": 0}, "on_each_pair's_order": {"agree": 1, "disagree": 0}, "mean_difference": -1.15, "mean_absolute_difference_as_percent_of_the_mean_size": 5.3, "mean_absolute_difference_in_changes_between_members_as_percent_of_their_mean_size": 15.2}}}, {"quantity": "the barrier to uniform reversal across the cation planes, in meV per formula unit", "methods_and_checks": ["DFT, from structures that the learned potential PET-MAD proposed. Each semilocal functional has its own relaxations, and any other method is a single point on those of r²SCAN+rVV10. A film is a bulk cell, strained from its own composition's stress-free polar phase. A barrier is its top over the starting state, so it leaves out the larger climb from any lower structure on the way. Barriers have no measured values. The nearest checks against measurements follow, for r²SCAN+rVV10. The steepest slope of a uniform reversal's energy against its polarisation, on the route where it's least, against the coercive fields along c of (111) HfO2 films with Ce, Y or Zr: 7.7 times as large on 5 values (mark 50%). This missed our marks. Films switch by nuclei and moving walls."], "members": [{"member": "Hf0.5Zr0.5O2", "r²SCAN+rVV10": 152.5, "r²SCAN": 165.8, "PBEsol": 153.0, "LDA": 147.5, "HSE06": 183.7}, {"member": "HfO2", "r²SCAN+rVV10": 168.3, "r²SCAN": 182.1, "PBEsol": 167.6, "LDA": 162.3, "HSE06": 198.2}, {"member": "ZrO2", "r²SCAN+rVV10": 136.7, "r²SCAN": 150.1, "PBEsol": 138.6, "LDA": 132.7, "HSE06": 170.3}], "agreement": {"margin": 2.0, "all methods": {"on_each_member's_sign": {"agree": 3, "disagree": 0}, "on_each_pair's_order": {"agree": 3, "disagree": 0}}, "r²SCAN against r²SCAN+rVV10": {"on_each_member's_sign": {"agree": 3, "disagree": 0}, "on_each_pair's_order": {"agree": 3, "disagree": 0}, "mean_difference": 13.5, "mean_absolute_difference_as_percent_of_the_mean_size": 8.9, "mean_absolute_difference_in_changes_between_members_as_percent_of_their_mean_size": 1.6}, "PBEsol against r²SCAN+rVV10": {"on_each_member's_sign": {"agree": 3, "disagree": 0}, "on_each_pair's_order": {"agree": 3, "disagree": 0}, "mean_difference": 0.567, "mean_absolute_difference_as_percent_of_the_mean_size": 0.7, "mean_absolute_difference_in_changes_between_members_as_percent_of_their_mean_size": 8.2}, "LDA against r²SCAN+rVV10": {"on_each_member's_sign": {"agree": 3, "disagree": 0}, "on_each_pair's_order": {"agree": 3, "disagree": 0}, "mean_difference": -5.0, "mean_absolute_difference_as_percent_of_the_mean_size": 3.3, "mean_absolute_difference_in_changes_between_members_as_percent_of_their_mean_size": 6.3}, "HSE06 against r²SCAN+rVV10": {"on_each_member's_sign": {"agree": 3, "disagree": 0}, "on_each_pair's_order": {"agree": 3, "disagree": 0}, "mean_difference": 31.6, "mean_absolute_difference_as_percent_of_the_mean_size": 20.7, "mean_absolute_difference_in_changes_between_members_as_percent_of_their_mean_size": 11.7}}}, {"quantity": "the barrier on the lowest free path found, in meV per formula unit", "methods_and_checks": ["DFT, from structures that the learned potential PET-MAD proposed. Each semilocal functional has its own relaxations, and any other method is a single point on those of r²SCAN+rVV10. A film is a bulk cell, strained from its own composition's stress-free polar phase. A barrier is its top over the starting state, so it leaves out the larger climb from any lower structure on the way. On a free path the rows of atoms needn't reverse in step, so its barrier depends on the cell's size. The main method is r²SCAN+rVV10. The other methods have only the saddle that is highest in the main one. Barriers have no measured values. The nearest checks against measurements follow, for r²SCAN+rVV10. The steepest slope of a uniform reversal's energy against its polarisation, on the route where it's least, against the coercive fields along c of (111) HfO2 films with Ce, Y or Zr: 7.7 times as large on 5 values (mark 50%). This missed our marks. Films switch by nuclei and moving walls."], "members": [{"member": "Hf0.5Zr0.5O2", "note": "Its own record lists a doubt. In PET-MAD the free path passes through a structure 41 meV per formula unit below both polar states. The barrier that is given counts from the start, and the climb out of that structure is larger. On the free path HSE06 has only a point at the r²SCAN+rVV10 top, and is much lower there. Its own top may lie elsewhere on that path and be higher.", "r²SCAN+rVV10": 27.8, "r²SCAN": 16.7, "PBEsol": 19.2, "LDA": 30.7, "HSE06": 11.7}, {"member": "HfO2", "note": "Its own record lists a doubt. In PET-MAD the free path passes through a structure 57 meV per formula unit below both polar states. The barrier that is given counts from the start, and the climb out of that structure is larger.", "r²SCAN+rVV10": 34.2, "r²SCAN": 34.1, "PBEsol": 31.0, "LDA": 32.9}, {"member": "ZrO2", "note": "Its own record lists a doubt. In PET-MAD the free path passes through a structure 34 meV per formula unit below both polar states. The barrier that is given counts from the start, and the climb out of that structure is larger. On the free path HSE06 has only a point at the r²SCAN+rVV10 top, and is much lower there. Its own top may lie elsewhere on that path and be higher.", "r²SCAN+rVV10": 26.1, "r²SCAN": 20.0, "PBEsol": 22.1, "LDA": 28.7, "HSE06": 15.1}]}, {"quantity": "the polarisation that reverses by the tetragonal structure, in μC/cm²", "methods_and_checks": ["DFT, from structures that the learned potential PET-MAD proposed. Each semilocal functional has its own relaxations, and any other method is a single point on those of r²SCAN+rVV10. A film is a bulk cell, strained from its own composition's stress-free polar phase. The nearest checks against measurements follow, for r²SCAN+rVV10. The polarisation by the tetragonal route, against spontaneous ones inferred from Y-doped HfO2 films: 12% off on 3 values (mark 20%). This met our marks. That polarisation, against √3 times the remanent one of (111) HfO2 films with Ce, Y or Zr: 2.1 times as large on 5 values (mark 20%); the changes are 46% off; 2 of 2 go the right way. This missed our marks. A remanent value counts only the part of a film that is polar and switches."], "members": [{"member": "Hf0.5Zr0.5O2", "r²SCAN+rVV10": 46.9, "r²SCAN": 44.9, "PBEsol": 47.6, "LDA": 50.0}, {"member": "HfO2", "r²SCAN+rVV10": 47.1, "r²SCAN": 45.2, "PBEsol": 47.7, "LDA": 50.3}, {"member": "ZrO2", "r²SCAN+rVV10": 46.3, "r²SCAN": 44.1, "PBEsol": 47.1, "LDA": 49.5}], "agreement": {"margin": 0.3, "all methods": {"on_each_member's_sign": {"agree": 3, "disagree": 0}, "on_each_pair's_order": {"agree": 2, "disagree": 0, "too_close_to_tell": 1}}, "r²SCAN against r²SCAN+rVV10": {"on_each_member's_sign": {"agree": 3, "disagree": 0}, "on_each_pair's_order": {"agree": 2, "disagree": 0, "too_close_to_tell": 1}, "mean_difference": -2.03, "mean_absolute_difference_as_percent_of_the_mean_size": 4.3, "mean_absolute_difference_in_changes_between_members_as_percent_of_their_mean_size": 37.5}, "PBEsol against r²SCAN+rVV10": {"on_each_member's_sign": {"agree": 3, "disagree": 0}, "on_each_pair's_order": {"agree": 2, "disagree": 0, "too_close_to_tell": 1}, "mean_difference": 0.7, "mean_absolute_difference_as_percent_of_the_mean_size": 1.5, "mean_absolute_difference_in_changes_between_members_as_percent_of_their_mean_size": 25.0}, "LDA against r²SCAN+rVV10": {"on_each_member's_sign": {"agree": 3, "disagree": 0}, "on_each_pair's_order": {"agree": 2, "disagree": 0, "too_close_to_tell": 1}, "mean_difference": 3.17, "mean_absolute_difference_as_percent_of_the_mean_size": 6.8, "mean_absolute_difference_in_changes_between_members_as_percent_of_their_mean_size": 12.5}}}, {"quantity": "the polarisation that reverses across the cation planes, in μC/cm²", "methods_and_checks": ["DFT, from structures that the learned potential PET-MAD proposed. Each semilocal functional has its own relaxations, and any other method is a single point on those of r²SCAN+rVV10. A film is a bulk cell, strained from its own composition's stress-free polar phase. The nearest checks against measurements follow, for r²SCAN+rVV10. The polarisation by the tetragonal route, against spontaneous ones inferred from Y-doped HfO2 films: 12% off on 3 values (mark 20%). This met our marks. That polarisation, against √3 times the remanent one of (111) HfO2 films with Ce, Y or Zr: 2.1 times as large on 5 values (mark 20%); the changes are 46% off; 2 of 2 go the right way. This missed our marks. A remanent value counts only the part of a film that is polar and switches."], "members": [{"member": "Hf0.5Zr0.5O2", "r²SCAN+rVV10": 67.8, "r²SCAN": 69.2, "PBEsol": 67.4, "LDA": 66.8}, {"member": "HfO2", "r²SCAN+rVV10": 68.4, "r²SCAN": 69.7, "PBEsol": 67.9, "LDA": 67.2}, {"member": "ZrO2", "r²SCAN+rVV10": 67.5, "r²SCAN": 69.1, "PBEsol": 67.2, "LDA": 66.6}], "agreement": {"margin": 0.3, "all methods": {"on_each_member's_sign": {"agree": 3, "disagree": 0}, "on_each_pair's_order": {"agree": 2, "disagree": 0, "too_close_to_tell": 1}}, "r²SCAN against r²SCAN+rVV10": {"on_each_member's_sign": {"agree": 3, "disagree": 0}, "on_each_pair's_order": {"agree": 2, "disagree": 0, "too_close_to_tell": 1}, "mean_difference": 1.43, "mean_absolute_difference_as_percent_of_the_mean_size": 2.1, "mean_absolute_difference_in_changes_between_members_as_percent_of_their_mean_size": 33.3}, "PBEsol against r²SCAN+rVV10": {"on_each_member's_sign": {"agree": 3, "disagree": 0}, "on_each_pair's_order": {"agree": 2, "disagree": 0, "too_close_to_tell": 1}, "mean_difference": -0.4, "mean_absolute_difference_as_percent_of_the_mean_size": 0.6, "mean_absolute_difference_in_changes_between_members_as_percent_of_their_mean_size": 22.2}, "LDA against r²SCAN+rVV10": {"on_each_member's_sign": {"agree": 3, "disagree": 0}, "on_each_pair's_order": {"agree": 2, "disagree": 0, "too_close_to_tell": 1}, "mean_difference": -1.03, "mean_absolute_difference_as_percent_of_the_mean_size": 1.5, "mean_absolute_difference_in_changes_between_members_as_percent_of_their_mean_size": 33.3}}}]}